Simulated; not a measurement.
{"formula": "YAuGa5", "space_group": "P4/mmm", "property": "Mössbauer parameters", "of": {"nucleus": "197Au"}, "method": {"name": "r²SCAN", "program": "dft", "known_error": "Those of linear gold(I) were 11 to 38% too small, and those of square-planar gold(III) up to 1.9 mm/s off, most of all where the measured one is near zero."}, "notes": ["Spin–orbit coupling is left out, which can move the gradients at and beside Au. In our tests it moved some heavy elements' by next to nothing, and Bi's in Bi₂Se₃ by over half.", "The line was fitted to shifts from −1.47 to +2.45 mm/s, so one outside that range may be further off."], "values": {"sites": {"Au": {"isomer_shift_mm_per_s": null, "quadrupole_splitting_mm_per_s": 0.15, "Vzz_1e21_V_per_m2": 1.38, "asymmetry": 0, "Vzz_axis": "along c"}}}, "structure": {"cell": {"a": 4.425, "c": 6.872}, "sites": [["Y", "1a", 0, 0, 0], ["Au", "1b", 0, 0, 0.5], ["Ga", "1c", 0.5, 0.5, 0], ["Ga", "4i", 0, 0.5, 0.2896]], "relaxed_in": "r²SCAN", "starting_structure": "a calculated one from the Alexandria database"}, "ground_state": {"method": "r²SCAN", "program": "dft", "energy_above_hull_meV_per_atom": 93, "magnetic_order": "none"}, "notes_on_the_results": {"notes": ["The parameters are for atoms at rest. Velocities are for the γ ray of 77.3 keV. The splitting has the sign of eQVzz, for the ground level's tabulated quadrupole moment Q of +547 mb (Stone, IAEA, INDC(NDS)-0833, 2021).", "At Au the isomer shift comes out as +3.11 mm/s.", "At Au, a coarser mesh of k-points changes the quadrupole splitting by 0.01 mm/s.", "By Löwdin's projections in the DFT code, Au's d orbitals hold 9.47 electrons, and dxy + dx²−y² − (dxz + dyz)/2 − dz² is −0.02, with z along the axis of Vzz. These counts move charge from anions to cations, so they compare only between sites with like neighbours, and to about 0.03 electron. A positive imbalance makes Vzz more positive, but uneven p orbitals, which aren't counted, often outweigh it.", "The isomer shift is against a source in Pt, from the density at the nucleus by a straight line that is fitted to the measured shifts of 12 sites. It misses those by nearly a fifth of their range, so the shift isn't given as a value."]}, "run_times": {"this_property": ["r²SCAN single point with electric field gradients (7 atoms, 2,904 k-points): 40 s on 4 vCPUs (Intel Xeon).", "r²SCAN single point with electric field gradients on a coarser k-mesh as a check (7 atoms, 1,400 k-points): 19 s on 4 vCPUs (Intel Xeon).", "r²SCAN single point (7 atoms, 640 k-points): 22 s on 4 vCPUs (Intel Xeon).", "Together these used 5.4 vCPU-minutes."]}}